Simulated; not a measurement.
{"formula": "La7Pt16", "space_group": "I-42m", "property": "electric field gradients and quadrupole couplings", "method": {"name": "r²SCAN", "program": "dft", "known_error": "These runs use's own PAW data, which differ from the ground state's."}, "notes": ["The gradients are for atoms at rest. Vzz is the tensor's principal value of largest size. A coupling is the size of eQVzz/h, for the isotope's tabulated quadrupole moment Q (Stone, IAEA, INDC(NDS)-0833, 2021). A site's number counts its element's sites in the structure's order.", "Spin–orbit coupling is left out, which can move the gradients at and beside Pt. In our tests it moved some heavy elements' by next to nothing, and Bi's in Bi₂Se₃ by over half."], "caution": "Some of these results are doubtful; see the notes after them.", "structure": {"cell": {"a": 7.813, "c": 15.566}, "sites": [["La", "2a", 0, 0, 0], ["La", "4d", 0, 0.5, 0.25], ["La", "8i", 0.2077, 0.2077, 0.3936], ["Pt", "8i", 0.1207, 0.1207, 0.1862], ["Pt", "8i", 0.133, 0.133, 0.6944], ["Pt", "16j", 0.1193, 0.3699, 0.0649]], "relaxed_in": "r²SCAN", "starting_structure": "a guess, made by putting other elements into another crystal's structure, and relaxing or resizing it with learned potentials"}, "values": {"sites": {"La1": {"Vzz_1e21_V_per_m2": -3.76, "asymmetry": 0.0, "isotope": "139La", "quadrupole_coupling_size_MHz": 18.7, "highest_NQR_line_MHz": 4.02}, "La2": {"Vzz_1e21_V_per_m2": 1.83, "asymmetry": 0.0, "isotope": "139La", "quadrupole_coupling_size_MHz": 9.12, "highest_NQR_line_MHz": 1.95}, "La3": {"Vzz_1e21_V_per_m2": 9.68, "asymmetry": 0.07, "isotope": "139La", "quadrupole_coupling_size_MHz": 48.2, "highest_NQR_line_MHz": 10.3}, "Pt1": {"Vzz_1e21_V_per_m2": -20.6, "asymmetry": 0.4, "Vzz_axis": "at 33° to its shortest bond (to Pt)"}, "Pt2": {"Vzz_1e21_V_per_m2": -33.1, "asymmetry": 0.08, "Vzz_axis": "at 31° to its shortest bond (to Pt)"}, "Pt3": {"Vzz_1e21_V_per_m2": -29.6, "asymmetry": 0.01, "Vzz_axis": "at 36° to its shortest bond (to Pt)"}}}, "ground_state": {"method": "r²SCAN", "program": "dft", "energy_above_hull_meV_per_atom": 0, "magnetic_order": "none"}, "notes_on_the_results": {"notes": ["By Löwdin's projections in the DFT code, Pt1's d orbitals hold 8.96 electrons, and dxy + dx²−y² − (dxz + dyz)/2 − dz² is +0.15, with z along the axis of Vzz; Pt2's d orbitals hold 8.98 electrons, and dxy + dx²−y² − (dxz + dyz)/2 − dz² is +0.08, with z along the axis of Vzz; Pt3's d orbitals hold 8.97 electrons, and dxy + dx²−y² − (dxz + dyz)/2 − dz² is +0.08, with z along the axis of Vzz. These counts move charge from anions to cations, so they compare only between sites with like neighbours, and to about 0.03 electron. A positive imbalance makes Vzz more positive, but uneven p orbitals, which aren't counted, often outweigh it.", "The gradient at Pt1, Pt2 and Pt3 is what is left of large parts that cancel.", "At La1, La2 and La3, a coarser mesh of k-points may change the gradient by up to a quarter, or by 0.04 × 10²¹ V/m² where it is small.", "We haven't compared a gradient at Pt1, Pt2 and Pt3 with measurement, so the known error doesn't cover it."]}, "run_times": {"this_property": ["r²SCAN single point with electric field gradients (23 atoms, 392 k-points): 4.7 min on 16 vCPUs (Intel Xeon).", "r²SCAN single point with electric field gradients on a coarser k-mesh as a check (23 atoms, 200 k-points): 3.5 min on 4 vCPUs (Intel Xeon).", "r²SCAN single point (23 atoms, 200 k-points): 73 s on 16 vCPUs (Intel Xeon).", "Together these used 1.8 vCPU-hours."]}}